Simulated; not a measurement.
{"material": "amorphous Ta₀.₇Zr₀.₃O₂.₃₅ on Ge", "family": "amorphous insulators on silicon, germanium and other cubic channels", "design": {"channel": "Ge", "host": "Ta", "guest": "Zr", "share": 0.3, "nitrogen": 0}, "what": "one periodic stack of amorphous Ta₀.₇Zr₀.₃O₂.₃₅ and Ge(001), with two interfaces", "formula": "Ta26Zr11Ge88O103", "method": "A stack is periodic, with two abrupt interfaces on Ge(001), and has no native oxide, interlayer, hydrogen or fixed charge. The insulator has just enough extra anions to take the electrons of the faces' cut bonds. The insulator was melted and quenched between the faces by the learned potential PET-MAD, with every mass set to 25 u, under restraints that keep the channel whole, its back bonds free of anions, the anions apart and the film unpolarised. Then r²SCAN relaxed it for up to about eight steps at one k-point, with the channel's inner planes held, and lined up the two sides by the potentials at their atoms. The insulator's edges are medians over 6 cells of the glass alone, which PET-MAD quenched and r²SCAN relaxed. They are from PBE0 with 1/ε∞ of exact exchange, in one snapshot of PET-MAD's zero-point and 300 K vibrations. The channel's edges are HSE06's at r²SCAN's lattice, with the valence edge raised as spin–orbit coupling raises r²SCAN's. The code is our DFT code, but for the channel's lattice and spin–orbit shift and the glass's ε∞, which are VASP's.", "check_against_measurements": {"summary": "This method failed its check, against internal photoemission from one group on 12 channels and photoemission from seven groups on silicon. Between channels, a change in the insulator's conduction edge over the channel's valence edge was 0.68 eV off (root mean square), where 0.5 was allowed and predicting no change gives 0.70. A change of insulator was 0.69 eV off for electrons, against 0.64, and 0.87 for holes, against 0.92. Without silica, both were about twice as far off as predicting no change. Against internal photoemission, the conduction edges of insulators other than silica lay 0.5 eV too low on silicon, on average, and 0.5 eV too high on germanium. Barriers for holes were 0.7 eV too high on average, and Al₂O₃'s and HfO₂'s on silicon 0.9 to 2.3 eV too high. Nine of the alloy channels weren't compared, SiGe among them. The channel's gap, which the barrier for electrons subtracts, is unchecked, as are the density, the permittivity and the bonds.", "properties": {}}, "caveats": ["The potential feels no long-range field, and it sets where the ions near the interface end up, and so the interface's dipole. Melting eight pairs again in r²SCAN moved their mean barriers by up to 0.7 eV, and the standard errors leave that out.", "A stack has a gap if r²SCAN gives it over 0.3 eV at its one k-point. The others are averaged in, and the mean is unsound if they are the majority.", "By our own rule, a cell is partly crystallised if its cations' strongest Bragg peak is over half a perfect crystal's. Glassy ones have 0.15 to 0.4 of it, and some lie between.", "The hybrid's gaps of these glasses can miss those of real films by about 2 eV either way. Silica's is 9.9 eV against a measured 8.9 (Afanas'ev and Stesmans, 2000)."], "this_stack": {"electron_barrier_ev": 1.442, "hole_barrier_ev": 3.481, "r2scan_gap_at_one_k_point_ev": 0.682}, "mean_of_all_stacks": {"electron_barrier_ev": 1.791, "hole_barrier_ev": 3.133, "percent_with_a_gap": 90.0}, "partly_crystallised": false, "strongest_bragg_peak_of_the_cations": 0.267, "mean_atom_of_the_channel_faces": {"bonds_to_insulator_anions": 2.062, "bonds_to_insulator_cations": 0.0, "bonds_along_the_face": 0.0, "share_with_under_four_bonds": 0.0}, "largest_force_left_ev_angstrom": 0.114, "quench_ps": 13.8, "structure_from_learned_potential": {"lattice_angstrom": [[11.361, 0.0, 0.0], [0.0, 11.361, 0.0], [0.0, 0.0, 33.738]], "sites_fractional": [["Ge", 0.0183, 0.0193, 0.4217], ["Ge", 0.2278, 0.2252, 0.4218], ["Ge", 0.0328, 0.5132, 0.438], ["Ge", 0.2169, 0.7374, 0.4216], ["Ge", 0.5145, 0.0087, 0.4255], ["Ge", 0.7204, 0.2121, 0.4147], ["Ge", 0.4986, 0.5273, 0.416], ["Ge", 0.7257, 0.7193, 0.4216], ["Ge", 0.1147, 0.3735, 0.3822], ["Ge", 0.3707, 0.1153, 0.3815], ["Ge", 0.1175, 0.8764, 0.3784], ["Ge", 0.3568, 0.6317, 0.3763], ["Ge", 0.6146, 0.3725, 0.3794], ["Ge", 0.8736, 0.1154, 0.3768], ["Ge", 0.6223, 0.8706, 0.3813], ["Ge", 0.8796, 0.6069, 0.384], ["Ge", 0.9966, 0.25, 0.3374], ["Ge", 0.2492, 0.9959, 0.3374], ["Ge", 0.9913, 0.7446, 0.339], ["Ge", 0.2418, 0.4928, 0.3373], ["Ge", 0.4918, 0.245, 0.3381], ["Ge", 0.7462, 0.9912, 0.3369], ["Ge", 0.496, 0.7513, 0.3375], ["Ge", 0.7488, 0.4961, 0.3385], ["Ge", 0.125, 0.125, 0.2946], ["Ge", 0.375, 0.375, 0.2946], ["Ge", 0.125, 0.625, 0.2946], ["Ge", 0.375, 0.875, 0.2946], ["Ge", 0.625, 0.125, 0.2946], ["Ge", 0.875, 0.375, 0.2946], ["Ge", 0.625, 0.625, 0.2946], ["Ge", 0.875, 0.875, 0.2946], ["Ge", 0.0, 0.0, 0.2526], ["Ge", 0.25, 0.25, 0.2526], ["Ge", 0.0, 0.5, 0.2526], ["Ge", 0.25, 0.75, 0.2526], ["Ge", 0.5, 0.0, 0.2526], ["Ge", 0.75, 0.25, 0.2526], ["Ge", 0.5, 0.5, 0.2526], ["Ge", 0.75, 0.75, 0.2526], ["Ge", 0.125, 0.375, 0.2105], ["Ge", 0.375, 0.125, 0.2105], ["Ge", 0.125, 0.875, 0.2105], ["Ge", 0.375, 0.625, 0.2105], ["Ge", 0.625, 0.375, 0.2105], ["Ge", 0.875, 0.125, 0.2105], ["Ge", 0.625, 0.875, 0.2105], ["Ge", 0.875, 0.625, 0.2105], ["Ge", 0.0, 0.25, 0.1684], ["Ge", 0.25, 0.0, 0.1684], ["Ge", 0.0, 0.75, 0.1684], ["Ge", 0.25, 0.5, 0.1684], ["Ge", 0.5, 0.25, 0.1684], ["Ge", 0.75, 0.0, 0.1684], ["Ge", 0.5, 0.75, 0.1684], ["Ge", 0.75, 0.5, 0.1684], ["Ge", 0.125, 0.125, 0.1263], ["Ge", 0.375, 0.375, 0.1263], ["Ge", 0.125, 0.625, 0.1263], ["Ge", 0.375, 0.875, 0.1263], ["Ge", 0.625, 0.125, 0.1263], ["Ge", 0.875, 0.375, 0.1263], ["Ge", 0.625, 0.625, 0.1263], ["Ge", 0.875, 0.875, 0.1263], ["Ge", 0.0019, 0.9968, 0.0836], ["Ge", 0.2536, 0.2482, 0.0832], ["Ge", 0.9977, 0.5002, 0.0835], ["Ge", 0.2473, 0.758, 0.0846], ["Ge", 0.4966, 0.0037, 0.083], ["Ge", 0.7463, 0.2573, 0.084], ["Ge", 0.5022, 0.4973, 0.0852], ["Ge", 0.7533, 0.753, 0.0823], ["Ge", 0.1294, 0.3802, 0.0429], ["Ge", 0.3594, 0.1114, 0.0387], ["Ge", 0.1238, 0.8739, 0.0385], ["Ge", 0.3815, 0.6339, 0.0488], ["Ge", 0.6184, 0.3762, 0.0394], ["Ge", 0.8805, 0.1339, 0.0465], ["Ge", 0.6312, 0.8861, 0.0414], ["Ge", 0.8752, 0.622, 0.0397], ["Ge", 0.0133, 0.2422, 0.0025], ["Ge", 0.2099, 0.0087, 0.9867], ["Ge", 0.0283, 0.716, 0.998], ["Ge", 0.2491, 0.5249, 0.0077], ["Ge", 0.5079, 0.2263, 0.9999], ["Ge", 0.7393, 0.04, 0.0027], ["Ge", 0.5174, 0.7385, 0.0059], ["Ge", 0.7239, 0.5262, 0.9982], ["O", 0.2644, 0.1077, 0.7154], ["Zr", 0.0642, 0.2689, 0.8414], ["O", 0.7702, 0.4976, 0.9498], ["O", 0.1909, 0.6074, 0.7967], ["Ta", 0.4203, 0.8976, 0.9224], ["O", 0.3142, 0.2749, 0.4607], ["O", 0.2855, 0.7293, 0.6499], ["O", 0.3026, 0.0157, 0.5213], ["O", 0.1022, 0.6578, 0.7077], ["Ta", 0.7132, 0.444, 0.5843], ["O", 0.4355, 0.2254, 0.6647], ["O", 0.4195, 0.5035, 0.4617], ["O", 0.9188, 0.3073, 0.7484], ["O", 0.2475, 0.451, 0.9015], ["O", 0.3362, 0.0084, 0.9572], ["O", 0.6689, 0.1694, 0.6653], ["Zr", 0.5755, 0.7854, 0.8326], ["Ta", 0.6348, 0.9086, 0.5744], ["O", 0.7429, 0.8657, 0.6882], ["O", 0.8863, 0.2452, 0.8263], ["O", 0.6249, 0.1137, 0.4399], ["O", 0.7329, 0.5628, 0.6266], ["O", 0.9433, 0.8265, 0.7344], ["Zr", 0.0478, 0.7151, 0.7612], ["Ta", 0.184, 0.5207, 0.856], ["O", 0.1361, 0.4299, 0.4648], ["Ta", 0.0263, 0.9788, 0.5933], ["O", 0.8851, 0.0016, 0.8013], ["O", 0.7372, 0.184, 0.7785], ["O", 0.5355, 0.1159, 0.7323], ["O", 0.5285, 0.5066, 0.9126], ["O", 0.4846, 0.0155, 0.6489], ["O", 0.3527, 0.643, 0.7278], ["Zr", 0.832, 0.4645, 0.7302], ["O", 0.9096, 0.4975, 0.4738], ["O", 0.5858, 0.9554, 0.9338], ["O", 0.8781, 0.4337, 0.5898], ["O", 0.6241, 0.6417, 0.9858], ["O", 0.0923, 0.1781, 0.889], ["O", 0.7511, 0.7869, 0.8083], ["O", 0.1021, 0.956, 0.9445], ["Zr", 0.2763, 0.4117, 0.499], ["Ta", 0.3543, 0.5896, 0.7838], ["O", 0.172, 0.8579, 0.7634], ["Zr", 0.1036, 0.7312, 0.6556], ["O", 0.8129, 0.0194, 0.9552], ["O", 0.2586, 0.7873, 0.542], ["O", 0.6505, 0.6185, 0.8431], ["O", 0.0968, 0.657, 0.4428], ["Ta", 0.8854, 0.8547, 0.5033], ["O", 0.7425, 0.8861, 0.5335], ["O", 0.4169, 0.3125, 0.8745], ["Ta", 0.392, 0.7535, 0.6898], ["Zr", 0.7026, 0.5207, 0.8961], ["O", 0.5979, 0.6359, 0.4391], ["O", 0.1043, 0.9053, 0.6783], ["Zr", 0.9201, 0.5409, 0.6338], ["O", 0.5636, 0.2737, 0.818], ["O", 0.939, 0.2414, 0.9567], ["O", 0.0287, 0.8852, 0.8694], ["O", 0.1308, 0.6602, 0.8801], ["Zr", 0.8998, 0.9439, 0.6944], ["O", 0.6122, 0.3273, 0.6058], ["O", 0.8549, 0.5927, 0.8679], ["O", 0.8236, 0.0924, 0.7198], ["O", 0.5449, 0.7237, 0.6751], ["O", 0.1898, 0.5386, 0.5326], ["Ta", 0.6838, 0.19, 0.7208], ["Ta", 0.9233, 0.1574, 0.7701], ["O", 0.9226, 0.9989, 0.6348], ["O", 0.4763, 0.9434, 0.4706], ["O", 0.1223, 0.141, 0.9815], ["O", 0.6449, 0.4486, 0.4767], ["Ta", 0.528, 0.5565, 0.5062], ["O", 0.4206, 0.1636, 0.5848], ["O", 0.1489, 0.6229, 0.9843], ["Ta", 0.721, 0.7186, 0.665], ["O", 0.7539, 0.4584, 0.7959], ["O", 0.4548, 0.7123, 0.7963], ["O", 0.6465, 0.0657, 0.5914], ["O", 0.3722, 0.1697, 0.8103], ["O", 0.4904, 0.799, 0.8818], ["O", 0.0876, 0.8314, 0.5996], ["O", 0.731, 0.8746, 0.8733], ["Ta", 0.79, 0.3907, 0.4884], ["O", 0.486, 0.8944, 0.555], ["O", 0.2376, 0.2736, 0.5375], ["O", 0.9292, 0.4526, 0.682], ["Ta", 0.7282, 0.3124, 0.8204], ["O", 0.221, 0.3502, 0.8238], ["Ta", 0.376, 0.8539, 0.5076], ["Ta", 0.4044, 0.407, 0.9229], ["O", 0.901, 0.718, 0.6529], ["O", 0.4389, 0.7886, 0.9649], ["O", 0.7234, 0.3648, 0.8732], ["O", 0.2866, 0.8031, 0.4626], ["O", 0.1216, 0.1206, 0.4416], ["O", 0.9544, 0.7483, 0.8175], ["O", 0.878, 0.0353, 0.8835], ["O", 0.7426, 0.6097, 0.7063], ["Ta", 0.2823, 0.1329, 0.5578], ["O", 0.6721, 0.7982, 0.6123], ["O", 0.9512, 0.9724, 0.5456], ["O", 0.0782, 0.6053, 0.612], ["O", 0.2676, 0.8317, 0.9087], ["O", 0.5459, 0.9632, 0.8152], ["O", 0.6907, 0.3514, 0.7211], ["Ta", 0.8789, 0.8918, 0.8393], ["O", 0.6531, 0.5529, 0.5473], ["O", 0.4654, 0.2786, 0.9525], ["O", 0.6455, 0.1231, 0.8725], ["O", 0.9565, 0.9507, 0.4648], ["Ta", 0.1678, 0.9719, 0.7246], ["Ta", 0.7156, 0.0104, 0.906], ["Zr", 0.129, 0.6785, 0.554], ["O", 0.9149, 0.5827, 0.7696], ["O", 0.3548, 0.9081, 0.7073], ["Ta", 0.4997, 0.0976, 0.8405], ["O", 0.0262, 0.053, 0.7322], ["O", 0.4186, 0.0329, 0.8814], ["O", 0.3589, 0.5214, 0.838], ["O", 0.758, 0.3374, 0.539], ["Ta", 0.1066, 0.804, 0.9086], ["O", 0.4751, 0.7109, 0.5093], ["O", 0.7907, 0.7687, 0.467], ["Ta", 0.3871, 0.3352, 0.8196], ["Zr", 0.9962, 0.0958, 0.9273], ["O", 0.4281, 0.4671, 0.5348], ["O", 0.6364, 0.1456, 0.9857], ["Ta", 0.8147, 0.6279, 0.8169], ["O", 0.9818, 0.7391, 0.5239], ["Ta", 0.4193, 0.0863, 0.6935], ["O", 0.8085, 0.2609, 0.4565], ["O", 0.157, 0.0863, 0.5924], ["O", 0.9956, 0.7508, 0.9479], ["Ta", 0.5533, 0.1737, 0.6231], ["O", 0.413, 0.4356, 0.7726], ["O", 0.3437, 0.4698, 0.9716], ["O", 0.0727, 0.1652, 0.7943], ["O", 0.0399, 0.4443, 0.852]]}, "structure_after_r2scan": {"lattice_angstrom": [[11.361, 0.0, 0.0], [0.0, 11.361, 0.0], [0.0, 0.0, 33.738]], "sites_fractional": [["Ge", 0.0219, 0.0208, 0.4198], ["Ge", 0.2335, 0.224, 0.4196], ["Ge", 0.0417, 0.5098, 0.4332], ["Ge", 0.224, 0.7361, 0.4193], ["Ge", 0.5176, 0.007, 0.423], ["Ge", 0.7212, 0.2119, 0.4127], ["Ge", 0.5063, 0.5269, 0.4146], ["Ge", 0.7317, 0.719, 0.4187], ["Ge", 0.1215, 0.3719, 0.3813], ["Ge", 0.3732, 0.1133, 0.3803], ["Ge", 0.1214, 0.876, 0.3777], ["Ge", 0.3626, 0.6291, 0.3757], ["Ge", 0.6187, 0.3737, 0.3786], ["Ge", 0.8751, 0.1157, 0.3759], ["Ge", 0.6269, 0.8709, 0.3805], ["Ge", 0.8832, 0.6052, 0.3833], ["Ge", 0.9987, 0.2513, 0.3367], ["Ge", 0.2501, 0.9965, 0.336], ["Ge", 0.9916, 0.7449, 0.3382], ["Ge", 0.2442, 0.4935, 0.3363], ["Ge", 0.4936, 0.2453, 0.3374], ["Ge", 0.7474, 0.9924, 0.3357], ["Ge", 0.4982, 0.7523, 0.3367], ["Ge", 0.7513, 0.4986, 0.3373], ["Ge", 0.125, 0.125, 0.2946], ["Ge", 0.375, 0.375, 0.2946], ["Ge", 0.125, 0.625, 0.2946], ["Ge", 0.375, 0.875, 0.2946], ["Ge", 0.625, 0.125, 0.2946], ["Ge", 0.875, 0.375, 0.2946], ["Ge", 0.625, 0.625, 0.2946], ["Ge", 0.875, 0.875, 0.2946], ["Ge", 0.0, 0.0, 0.2526], ["Ge", 0.25, 0.25, 0.2526], ["Ge", 0.0, 0.5, 0.2526], ["Ge", 0.25, 0.75, 0.2526], ["Ge", 0.5, 0.0, 0.2526], ["Ge", 0.75, 0.25, 0.2526], ["Ge", 0.5, 0.5, 0.2526], ["Ge", 0.75, 0.75, 0.2526], ["Ge", 0.125, 0.375, 0.2105], ["Ge", 0.375, 0.125, 0.2105], ["Ge", 0.125, 0.875, 0.2105], ["Ge", 0.375, 0.625, 0.2105], ["Ge", 0.625, 0.375, 0.2105], ["Ge", 0.875, 0.125, 0.2105], ["Ge", 0.625, 0.875, 0.2105], ["Ge", 0.875, 0.625, 0.2105], ["Ge", 0.0, 0.25, 0.1684], ["Ge", 0.25, 0.0, 0.1684], ["Ge", 0.0, 0.75, 0.1684], ["Ge", 0.25, 0.5, 0.1684], ["Ge", 0.5, 0.25, 0.1684], ["Ge", 0.75, 0.0, 0.1684], ["Ge", 0.5, 0.75, 0.1684], ["Ge", 0.75, 0.5, 0.1684], ["Ge", 0.125, 0.125, 0.1263], ["Ge", 0.375, 0.375, 0.1263], ["Ge", 0.125, 0.625, 0.1263], ["Ge", 0.375, 0.875, 0.1263], ["Ge", 0.625, 0.125, 0.1263], ["Ge", 0.875, 0.375, 0.1263], ["Ge", 0.625, 0.625, 0.1263], ["Ge", 0.875, 0.875, 0.1263], ["Ge", 0.003, 0.9946, 0.0836], ["Ge", 0.2505, 0.2525, 0.0843], ["Ge", 0.9991, 0.4989, 0.0834], ["Ge", 0.2472, 0.7569, 0.0846], ["Ge", 0.4997, 0.0007, 0.0836], ["Ge", 0.7476, 0.2564, 0.0841], ["Ge", 0.5028, 0.4972, 0.0855], ["Ge", 0.7535, 0.7535, 0.0825], ["Ge", 0.1302, 0.3799, 0.041], ["Ge", 0.3736, 0.1278, 0.0422], ["Ge", 0.1265, 0.8738, 0.0369], ["Ge", 0.3821, 0.6323, 0.0486], ["Ge", 0.6237, 0.3807, 0.0392], ["Ge", 0.8818, 0.1321, 0.0462], ["Ge", 0.631, 0.8845, 0.0401], ["Ge", 0.878, 0.6242, 0.0398], ["Ge", 0.0177, 0.2351, 0.0025], ["Ge", 0.2362, 0.0246, 0.9983], ["Ge", 0.031, 0.7137, 0.9972], ["Ge", 0.2529, 0.5242, 0.0065], ["Ge", 0.5159, 0.2329, 1.0], ["Ge", 0.74, 0.04, 0.0027], ["Ge", 0.5174, 0.7357, 0.0054], ["Ge", 0.7272, 0.5302, 0.9985], ["O", 0.2694, 0.0999, 0.7148], ["Zr", 0.0741, 0.2641, 0.8392], ["O", 0.7739, 0.4969, 0.9502], ["O", 0.1977, 0.6059, 0.7952], ["Ta", 0.4127, 0.8931, 0.9229], ["O", 0.3206, 0.2716, 0.4588], ["O", 0.2883, 0.7194, 0.6484], ["O", 0.3105, 0.0104, 0.5201], ["O", 0.1062, 0.6515, 0.7074], ["Ta", 0.7203, 0.4314, 0.5834], ["O", 0.437, 0.215, 0.6634], ["O", 0.4293, 0.4994, 0.4604], ["O", 0.9211, 0.2993, 0.7454], ["O", 0.2531, 0.4446, 0.8987], ["O", 0.3306, 0.002, 0.9582], ["O", 0.673, 0.1691, 0.6653], ["Zr", 0.5772, 0.7828, 0.8342], ["Ta", 0.6448, 0.9029, 0.5719], ["O", 0.7475, 0.8573, 0.6863], ["O", 0.8951, 0.2422, 0.8243], ["O", 0.6224, 0.1171, 0.4374], ["O", 0.7421, 0.5571, 0.6236], ["O", 0.9519, 0.8226, 0.7322], ["Zr", 0.0532, 0.7112, 0.7608], ["Ta", 0.1886, 0.5206, 0.8541], ["O", 0.1491, 0.4346, 0.4623], ["Ta", 0.0329, 0.9725, 0.593], ["O", 0.8882, 0.9983, 0.7999], ["O", 0.7422, 0.1811, 0.7784], ["O", 0.5394, 0.1129, 0.7322], ["O", 0.5357, 0.4986, 0.9113], ["O", 0.4975, 0.0073, 0.6495], ["O", 0.3599, 0.6411, 0.7265], ["Zr", 0.8371, 0.4603, 0.7295], ["O", 0.9208, 0.4895, 0.4699], ["O", 0.5814, 0.9504, 0.9333], ["O", 0.8811, 0.4063, 0.5952], ["O", 0.6245, 0.6412, 0.9844], ["O", 0.0935, 0.1708, 0.8866], ["O", 0.7522, 0.785, 0.808], ["O", 0.082, 0.946, 0.9395], ["Zr", 0.2839, 0.4081, 0.4968], ["Ta", 0.3627, 0.5882, 0.7823], ["O", 0.1769, 0.8552, 0.7627], ["Zr", 0.1069, 0.7238, 0.655], ["O", 0.8111, 0.017, 0.9549], ["O", 0.2661, 0.7831, 0.5406], ["O", 0.6566, 0.6168, 0.8438], ["O", 0.101, 0.6563, 0.4381], ["Ta", 0.8942, 0.8511, 0.5009], ["O", 0.7496, 0.8843, 0.5302], ["O", 0.4231, 0.3059, 0.8733], ["Ta", 0.3986, 0.7464, 0.6868], ["Zr", 0.7105, 0.517, 0.8963], ["O", 0.6024, 0.639, 0.4363], ["O", 0.1112, 0.8997, 0.6764], ["Zr", 0.9274, 0.5289, 0.633], ["O", 0.5712, 0.275, 0.8173], ["O", 0.9463, 0.2386, 0.9564], ["O", 0.0249, 0.8735, 0.8661], ["O", 0.1351, 0.6555, 0.8785], ["Zr", 0.9012, 0.9399, 0.6929], ["O", 0.617, 0.3165, 0.6037], ["O", 0.8621, 0.5871, 0.8669], ["O", 0.8236, 0.0847, 0.7195], ["O", 0.5506, 0.7153, 0.6706], ["O", 0.1957, 0.5349, 0.5316], ["Ta", 0.6876, 0.1874, 0.7213], ["Ta", 0.9283, 0.1522, 0.7688], ["O", 0.9281, 0.9939, 0.6344], ["O", 0.4809, 0.9401, 0.4683], ["O", 0.124, 0.1286, 0.9825], ["O", 0.6544, 0.451, 0.4741], ["Ta", 0.5356, 0.5513, 0.5056], ["O", 0.4262, 0.1537, 0.5847], ["O", 0.153, 0.6228, 0.9837], ["Ta", 0.727, 0.711, 0.6622], ["O", 0.7595, 0.4547, 0.7957], ["O", 0.4649, 0.709, 0.795], ["O", 0.6542, 0.0587, 0.5909], ["O", 0.3804, 0.1682, 0.8087], ["O", 0.485, 0.7955, 0.8816], ["O", 0.0938, 0.8244, 0.5988], ["O", 0.7282, 0.8706, 0.8733], ["Ta", 0.7986, 0.3886, 0.485], ["O", 0.4958, 0.8874, 0.5528], ["O", 0.2466, 0.2682, 0.5351], ["O", 0.9392, 0.45, 0.6828], ["Ta", 0.7357, 0.3094, 0.8205], ["O", 0.2296, 0.3452, 0.8209], ["Ta", 0.3835, 0.8496, 0.5058], ["Ta", 0.4083, 0.4034, 0.9218], ["O", 0.9068, 0.7097, 0.6514], ["O", 0.4359, 0.7822, 0.9643], ["O", 0.7339, 0.3607, 0.8733], ["O", 0.2922, 0.7976, 0.4616], ["O", 0.1218, 0.1254, 0.4392], ["O", 0.9537, 0.7437, 0.8149], ["O", 0.8751, 0.0284, 0.8823], ["O", 0.7472, 0.6013, 0.7034], ["Ta", 0.2885, 0.128, 0.5564], ["O", 0.6856, 0.7922, 0.6092], ["O", 0.9581, 0.9647, 0.5455], ["O", 0.082, 0.598, 0.6109], ["O", 0.2623, 0.8286, 0.9085], ["O", 0.5476, 0.9624, 0.8175], ["O", 0.6934, 0.349, 0.7211], ["Ta", 0.876, 0.8904, 0.8385], ["O", 0.6596, 0.5439, 0.5468], ["O", 0.4621, 0.2741, 0.9526], ["O", 0.6429, 0.1225, 0.8745], ["O", 0.9641, 0.9515, 0.4638], ["Ta", 0.1705, 0.9666, 0.7233], ["Ta", 0.7122, 0.0058, 0.9068], ["Zr", 0.1365, 0.6748, 0.5529], ["O", 0.9183, 0.5787, 0.7682], ["O", 0.3603, 0.9005, 0.7045], ["Ta", 0.498, 0.0964, 0.8425], ["O", 0.0286, 0.049, 0.7299], ["O", 0.4125, 0.0292, 0.882], ["O", 0.3652, 0.519, 0.8365], ["O", 0.774, 0.3404, 0.5365], ["Ta", 0.1, 0.8028, 0.9086], ["O", 0.4818, 0.7058, 0.5076], ["O", 0.8012, 0.7667, 0.464], ["Ta", 0.3956, 0.3343, 0.8182], ["Zr", 0.9969, 0.0915, 0.9261], ["O", 0.4338, 0.4626, 0.5334], ["O", 0.6366, 0.1438, 0.9845], ["Ta", 0.8199, 0.6254, 0.8165], ["O", 0.9904, 0.7347, 0.5216], ["Ta", 0.4249, 0.0782, 0.6934], ["O", 0.8114, 0.2552, 0.4546], ["O", 0.1621, 0.0803, 0.5903], ["O", 0.9926, 0.7356, 0.9467], ["Ta", 0.5586, 0.1633, 0.6227], ["O", 0.4224, 0.4348, 0.7712], ["O", 0.3467, 0.4736, 0.969], ["O", 0.0798, 0.1615, 0.7915], ["O", 0.0472, 0.4401, 0.8484]]}, "definitions": "The barrier for holes is the channel's valence edge less the insulator's, and that for electrons is the insulator's conduction edge less the channel's. By our own rule, the glass's valence edge passes over one filled level for every 20 anions, which in oxides usually puts it 0.2 to 0.7 eV under the highest, and with nitrogen can put it further. Its conduction edge passes over up to as many empty levels that are spread over fewer than ten atoms.", "run_times": ["r²SCAN and HSE06 on the channel's crystal in our DFT code (8 atoms): 44 s on 16 vCPUs (Intel Xeon).", "melt, quench and vibrations of the glass with PET-MAD, 6 runs (97 atoms): 1,960 to 2,048 s each on 4 vCPUs (AMD EPYC).", "r²SCAN relaxation of the glass in our DFT code, 6 runs (97 atoms): 258 to 1,275 s each on 16 vCPUs (AMD EPYC, Intel Xeon).", "levels of the glass in our DFT code, once with HSE06 and twice with dielectric-dependent PBE0, 6 runs (97 atoms): 197 to 772 s each on 16 vCPUs (AMD EPYC, Intel Xeon).", "melt and quench of the insulator on the channel with PET-MAD, 10 runs (228 atoms): 1,030 to 2,503 s each on 16 vCPUs (AMD EPYC).", "r²SCAN relaxation of the stack in our DFT code, 10 runs (228 atoms): 184 to 448 s each on 16 vCPUs (AMD EPYC, Intel Xeon)."]}